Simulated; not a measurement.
{"formula": "Ba3SnO4", "space_group": "Pmn2_1", "property": "lattice thermal conductivity", "of": {"temperature_K": 300}, "method": {"name": "harmonic phonons by finite displacements in r²SCAN", "program": "Our DFT code for the forces and phonopy 4.13 for the interpolation, with our own scripts for the force constants and sums", "known_error": "In our tests of r²SCAN, 11 of 136 crystals with a measured structure had an imaginary mode, and in 7 crystals whose lowest mode was at 20i to 73i cm⁻¹, VASP's lay within 9 cm⁻¹ of it."}, "notes": ["The values leave out spin–orbit coupling.", "The remaining notes are on the crystal's structure and ground state.", "The gap in r²SCAN is typically 20 to 30% too narrow, by our tests."], "caution": "Some of these results are doubtful; see the notes after them.", "structure": {"cell": {"a": 10.451, "b": 5.561, "c": 5.574}, "sites": [["Ba", "2a", 0, 0.2431, 0], ["Ba", "4b", 0.2506, 0.7486, 0.0081], ["Sn", "2a", 0, 0.7514, 0.5087], ["O", "2a", 0, 0.1163, 0.4806], ["O", "2a", 0, 0.7357, 0.8742], ["O", "4b", 0.2491, 0.2394, 0.022]], "relaxed_in": "r²SCAN", "starting_structure": "a calculated one from the Alexandria database"}, "values": {"conductivity_W_per_m_K": null}, "ground_state": {"method": "r²SCAN", "program": "our DFT code", "energy_above_hull_meV_per_atom": 74, "magnetic_order": "none"}, "notes_on_the_results": {"notes": ["No conductivity was calculated, since the Boltzmann equation needs every phonon to be real.", "There are imaginary modes at 8 of the 8 wavevectors that were calculated. The lowest calculated mode is 136i cm⁻¹ at Γ. It has 58% of its kinetic energy on O and 40% on Sn, and moves the atoms mostly along a. O moves furthest. So the crystal would distort at 0 K, unless zero-point motion prevents it. Heat can make such a structure stable, which harmonic phonons can't show.", "The remaining notes are on the crystal's structure and ground state.", "The crystal's relaxation moved far from the starting structure."]}, "run_times": {"this_property": ["Our DFT code, r²SCAN single point (16 atoms, 64 k-points): 27 s on 4 vCPUs (AMD EPYC).", "Our DFT code, r²SCAN single point, 118 runs: from 10 s (16 atoms, 64 k-points) to 54 s (32 atoms, 32 k-points) on 16 vCPUs, summing to 46 min.", "Our DFT code, r²SCAN DFPT permittivity and Born charges with their ground state (16 atoms, 36 k-points, further k-points of its own for the field's response): 34 s on 16 vCPUs (AMD EPYC).", "phonopy, phonon spectrum and thermal properties from given force constants (16 atoms): 6 s on 4 vCPUs (Intel Xeon).", "phonopy, phonon density of states from given force constants (16 atoms): 2 s on 4 vCPUs (Intel Xeon).", "Together these used 13 vCPU-hours."]}}